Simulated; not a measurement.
{"formula": "MnFeN2", "space_group": "I-42d", "property": "plasma frequency and Fermi velocity", "method": {"name": "r²SCAN", "program": "The DFT code and BoltzTraP2 26.3.1", "known_error": "In our tests on 28 metals, its plasma frequencies missed the measured ones by 13% in the median and were mostly too high, most of all in the magnets Fe and FeSn, at 1.7 and 2.6 times the measured."}, "notes": ["BoltzTraP2 interpolated the bands from 1352 irreducible k-points. The sums over the Fermi surface are at 300 K, without spin–orbit coupling. The plasma frequency is Drude's, unscreened. All electrons are taken to have one mean free path λ, which isn't calculated. Correlations that make electrons heavier are left out.", "These are the figures of the magnetic order that is given, and can change much with that order.", "The remaining notes are on the crystal's structure and ground state.", "r²SCAN can give a metal moments that are too large, or that the real one lacks, and can choose the wrong order."], "structure": {"cell": {"a": 4.429, "c": 8.789}, "sites": [["Mn", "4a", 0, 0, 0], ["Fe", "4b", 0, 0, 0.5], ["N", "8d", 0.2349, 0.25, 0.125]], "relaxed_in": "r²SCAN", "starting_structure": "a calculated one from the Alexandria database"}, "values": {"plasma_frequency_eV": 1.87, "rms_fermi_velocity_1e5_m_per_s": 1.97, "resistivity_times_mean_free_path_1e-16_ohm_m2": 29.3, "lowest_plasma_frequency_eV": 1.83, "highest_plasma_frequency_eV": 1.95, "resistivity_times_mean_free_path_along_best_axis_1e-16_ohm_m2": 27.2, "resistivity_times_mean_free_path_along_worst_axis_1e-16_ohm_m2": 30.4, "spin_polarisation_of_current_percent": -100}, "ground_state": {"method": "r²SCAN", "program": "dft", "energy_above_hull_meV_per_atom": 43, "magnetic_order": "ferrimagnetic"}, "notes_on_the_results": {"notes": ["The plasma frequency is 1.83 eV in the ab plane and 1.95 along c, with a root mean square of 1.87.", "The resistivity times λ is 30.4 × 10⁻¹⁶ Ω m² in the ab plane and 27.2 along c, with a harmonic mean of 29.3.", "The mean plasma frequency is 0.00 eV for the majority spin and 1.87 eV for the minority spin, which add in squares. In these sums the two spins have 0.00 and 0.37 states per eV and atom. With one relaxation time, the current's spin polarisation is 100%, in favour of the minority spin."]}, "run_times": {"this_property": ["r²SCAN single point with band energies, 6 runs (8 atoms, 1,024 k-points, spin-polarised): from 12 s (bands at 89 k-points) to 26 s (bands at 676 k-points) on 16 vCPUs (AMD EPYC), summing to 1.8 min.", "BoltzTraP2, band interpolation and Boltzmann transport, 3 runs (8 atoms, 7 bands): from 4 s (89 irreducible k-points) to 14 s (1,352 irreducible k-points) on 4 vCPUs (AMD EPYC), summing to 23 s.", "Together these used 31 vCPU-minutes."]}}